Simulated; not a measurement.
{"formula": "Zr4Rh3Pt", "space_group": "Pm", "property": "relaxed structure and formation energy", "method": {"name": "r²SCAN", "program": "dft", "known_error": "On alloys and other crystals with few anions or none in our tests, it missed measured formation enthalpies by 0.05 eV per atom and volumes by 1.5% on average. Its competing phases and elements may have used any of our builds. Put on one zero, their energies agreed within 0.13 meV per atom in nine of ten, but about one magnetic run in fifty ended in another state."}, "notes": ["A learned potential took the relaxation's first steps, and DFT finished it. No distortion of lower symmetry was looked for, except any that an order of spins or orbitals brings, so the crystal may be unstable against one.", "The values with spin–orbit coupling rest on a further run, with no atom moved. All the others leave it out.", "The hull is built from a list of measured and predicted phases of these elements, in the same method. Most of those were relaxed by a learned potential and then loosely by DFT, which in a few left the potential's cell as it was.", "In our tests the cohesive energies of 22 transition metals missed by 0.4 eV per atom on average, and a compound carries its elements' errors in proportion.", "The states at the Fermi level are averaged over about 0.1 eV.", "A label such as Zr1 counts that element's sites, in the structure's order.", "The formation energy is relative to ω-Zr (lower in r²SCAN than its usual form), fcc Rh and fcc Pt.", "Our list of phases has no other structure of this formula, so none was compared."], "structure": {"cell": {"a": 5.359, "b": 4.429, "c": 6.182, "beta": 89.62}, "sites": [["Zr", "1a", 0, 0, 0], ["Zr", "1a", 0.2161, 0, 0.4927], ["Zr", "1b", 0.4954, 0.5, 0.8479], ["Zr", "1b", 0.7157, 0.5, 0.3444], ["Rh", "1a", 0.5303, 0, 0.1229], ["Rh", "1a", 0.68, 0, 0.6251], ["Rh", "1b", 0.1931, 0.5, 0.2177], ["Pt", "1b", 0.0127, 0.5, 0.7156]], "relaxed_in": "r²SCAN", "before_relaxation": {"source": "a guess, made by putting other elements into another crystal's structure, and relaxing or resizing it with learned potentials", "space_group": "Pm", "cell": {"a": 5.349, "b": 4.43, "c": 6.215, "beta": 90.26}, "sites": [["Zr", "1a", 0, 0, 0], ["Zr", "1a", 0.2193, 0, 0.4946], ["Zr", "1b", 0.5034, 0.5, 0.8568], ["Zr", "1b", 0.7127, 0.5, 0.3533], ["Rh", "1a", 0.5294, 0, 0.1297], ["Rh", "1a", 0.685, 0, 0.6332], ["Rh", "1b", 0.1912, 0.5, 0.2209], ["Pt", "1b", 0.0192, 0.5, 0.719]]}}, "values": {"formation_energy_eV_per_atom": -0.945, "energy_above_hull_meV_per_atom": 10, "cohesive_energy_eV_per_atom": 6.54, "band_gap_eV": 0.0, "states_at_fermi_level_per_eV_per_atom": 0.75, "unenhanced_sommerfeld_coefficient_mJ_per_K2_per_mol_of_atoms": 1.76, "density_g_per_cm3": 9.83, "volume_Å3_per_atom": 18.34, "magnetic_order": "none", "formation_energy_with_spin_orbit_eV_per_atom": -0.942, "band_gap_with_spin_orbit_eV": 0.0, "states_at_fermi_level_with_spin_orbit_per_eV_per_atom": 0.75, "dimensions_of_bonding": 3, "is_polar": true, "nearest_neighbours_Å": {"Zr–Rh": 2.62, "Zr–Pt": 2.72}, "neighbours": {"Zr1 and Zr2": "5 Rh at 2.62 to 2.98 Å, 2 Pt at 2.82 to 2.83 Å and 8 Zr at 3.27 to 3.62 Å", "Zr3": "2 Pt at 2.72 and 2.88 Å, 5 Rh (3 at 2.79 and 2 at 2.80 Å) and 8 Zr at 3.30 to 3.62 Å", "Zr4": "6 Rh at 2.67 to 2.91 Å, 1 Pt at 2.80 Å and 8 Zr at 3.30 to 3.60 Å", "Rh1": "7 Zr at 2.62 to 2.95 Å and 4 Rh (2 at 2.92, 1 at 3.17 and 1 at 3.21 Å)", "Rh2": "7 Zr at 2.62 to 2.98 Å, 2 Pt at 2.90 Å and 2 Rh at 3.17 and 3.21 Å", "Rh3": "7 Zr at 2.67 to 2.91 Å, 2 Rh at 2.92 Å and 2 Pt at 3.22 and 3.26 Å", "Pt": "7 Zr at 2.72 to 2.88 Å and 4 Rh (2 at 2.90, 1 at 3.22 and 1 at 3.26 Å)"}, "lowest_mixture_of_other_formulas": [{"formula": "ZrRh", "space_group": "Pnma", "share_of_atoms": 0.75, "formation_energy_eV_per_atom": -0.871, "structure_is_from": "the Materials Project"}, {"formula": "ZrPt", "space_group": "Cmcm", "share_of_atoms": 0.25, "formation_energy_eV_per_atom": -1.207, "structure_is_from": "the Materials Project"}], "energy_above_that_mixture_meV_per_atom": 10}, "notes_on_the_results": {"notes": ["The relaxed crystal is itself among the listed phases, one built by analogy with a form of Rh₃PtGe₄.", "No lower state came from starting with parallel or opposed spins."]}, "run_times": {"relaxation_and_ground_state": ["The learned potential PET-MAD, first guess at the structure, which DFT may not use (8 atoms): 12 s on 4 vCPUs (Intel Xeon).", "r²SCAN single point, 12 runs (8 atoms): from 17 s (224 k-points, light settings) to 37 s (224 k-points, spin-polarised, light settings) on 4 vCPUs (AMD EPYC), summing to 6.2 min.", "r²SCAN single point (8 atoms, 576 k-points): 12 s on 16 vCPUs (AMD EPYC).", "r²SCAN relaxation (8 atoms, 240 k-points, 7 steps): 17 s on 16 vCPUs (AMD EPYC).", "r²SCAN single point with band energies (8 atoms, 300 k-points, bands at 420 k-points): 18 s on 16 vCPUs (AMD EPYC).", "r²SCAN single point with density of states (8 atoms, 160 k-points, 1,280-point k-mesh for the density of states): 14 s on 16 vCPUs (AMD EPYC).", "r²SCAN+SOC single point with density of states (8 atoms, 160 k-points, 1,280-point k-mesh for the density of states): 57 s on 16 vCPUs (AMD EPYC).", "Together these used 57 vCPU-minutes."]}}